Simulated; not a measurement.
{"subject": "Diffusion of one Sn adatom on monolayer WS₂", "series": ["Adatoms on monolayer WS₂, in which the adatom changes", "Sn adatoms on free-standing monolayers, in which the monolayer changes"], "substrate": "The cell has W₁₆S₃₂ and one adatom, in 12.68 × 12.68 Å at 60°, and is 18.6 Å high. The sheet is free-standing, with no atom held, and its unstrained r²SCAN+rVV10 lattice constant is 3.170 Å. The clean slab was relaxed in each semilocal method, also from one random shake, which found nothing lower by over 0.02 eV.", "method": {"r²SCAN+rVV10": "Plane-wave PAW in the DFT code, with a cutoff of 450 eV (the middle of a smooth one), 2 × 2 k-points centred on Γ, Gaussian smearing of 0.01 eV extrapolated to zero, and a dipole correction. Spin is collinear, with a free moment. Each site and saddle is converged to 0.03 eV/Å on DFT's own forces, and each saddle's DFT curvature along its path is negative or nearly zero, unless a doubt says otherwise. Forces had an SCF tolerance of 1e-6 eV an atom, which is looser than the default. Each energy had the default, and the program's search for lower electronic states.", "rev-vdW-DF2": "Converged in the same way at its own lattice constant (+0.1%), with a cutoff of 420 eV. Its points began at r²SCAN+rVV10's, and it had no search of its own for other sites or paths.", "PBEsol": "Converged in the same way at its own lattice constant (-0.8%), with a cutoff of 420 eV. r²SCAN+rVV10's points didn't give its barriers, so it had a search of its own, from those paths.", "HSE06+D3(BJ)": "Single points on r²SCAN+rVV10's structures, at 420 eV, with the search for lower electronic states. D3 has its published weights, under which its coefficients can jump along a path, so the barriers are HSE06's without it. Only each route's highest saddle was repeated.", "search": "The learned potential PET-MAD-S v1.6.0 and then PET-OMat-S v1.0.0, corrected to this case's 38 r²SCAN+rVV10 points, proposed the structures. From 6 unlike places it found 1 site and traced 1 path between sites. Exchange with the surface's atoms isn't covered. Every energy here is DFT's, but which sites a saddle joins, and the stability of each point in other directions, rest on that corrected potential.", "left_out": "The energies have no zero-point or thermal part, and no spin–orbit coupling. The cell is neutral, and the surface has no defects but those named."}, "known_errors": ["Against 87 measured barriers on flat faces, mostly of metals, r²SCAN+rVV10's median error is 26% (0.08 eV), more often too high than too low, which misses our mark of 20%. Between cases that share an adatom or a substrate and differ by over 0.1 eV, it has the right order in 169 of 186 pairs, with a mean error of 47% of the mean difference. The measurements have errors too, and those of different laboratories sometimes differ severalfold. Only 9 of them aren't on metals (Ge(001), Si(001), TiO2(110), graphene), and there the median error is 31% (0.09 eV), or 26% in PBEsol.", "Against 26 measured adsorption energies of metal atoms, nearly all on metals, r²SCAN+rVV10's median error is 26% (0.53 eV; always guessing the measured median gives 15%), and it binds too strongly in 21. That misses our mark of 10%.", "A harder search from other starts, begun on another potential, was made for 10 random cases of this sort. It changed 1 of 8 barriers by over 0.03 eV (+0.03 eV), and 1 more had a value in only one of the searches. Rearranged structures are only met by chance, and it met one over 0.1 eV below the usual search's lowest in none of those cases. In one its lowest site was 0.4 eV (15%) higher.", "In 5 random cases on sheets, a wider cell changed barriers by a mean of 0.01 eV (2% of their mean size) and at most 0.02 eV, and adsorption energies by a mean of 0.03 eV (1% of their mean size) and at most 0.08 eV. In 1 case the larger cell gave no barrier."], "meanings": "An adsorption energy is from the clean slab and the free atom, and is negative where the atom binds. A barrier for hopping is the highest saddle on the lowest route that was found from the adatom's lowest site to a copy of it, less that site's energy. A structure counts as rearranged, and not as a site, if an atom of the slab has left its place, or if the adatom lies over 2 Å below where it would touch the slab from above (by covalent radii).", "doubts": ["Some of these results are doubtful; see the notes after them."], "energies_eV": {"barrier for hopping, in the easiest direction": {"r²SCAN+rVV10": 0.368, "rev-vdW-DF2": 0.282, "PBEsol": 0.233, "HSE06": 0.359}, "adsorption energy": {"r²SCAN+rVV10": -1.013, "rev-vdW-DF2": -1.035, "PBEsol": -1.022, "HSE06+D3(BJ)": -1.204}}, "agreement_between_methods": ["The barrier for hopping spans 0.135 eV among these 4 methods, or 43% of their mean size.", "The adsorption energy spans 0.191 eV among these 4 methods, or 18% of their mean size.", "They agree on the sign of each energy that more than one of them gives."], "rates_per_second": {"about": "At 25, 100, 250 and 400 °C, for crossing one copy of that saddle from the site that its barrier counts from, by transition-state theory with no tunnelling or recrossing. Every method takes r²SCAN+rVV10's prefactors, which treat the adatom alone, on a held slab, as a quantum harmonic oscillator. The prefactors haven't been checked against measurements, and an error of 0.1 eV in a barrier changes a rate 49-fold at 25 °C and 5.6-fold at 400 °C.", "hopping, in the easiest direction": {"prefactor": "1.3e12, 1.3e12, 1.3e12, 1.3e12 (from vibrations of 0.6, 0.6 and 3.2 THz at the site, and 0.5 and 1.8 THz across the saddle)", "r²SCAN+rVV10": "8.0e5, 1.4e7, 3.8e8, 2.3e9", "rev-vdW-DF2": "2.3e7, 2.1e8, 2.5e9, 1.0e10", "PBEsol": "1.5e8, 9.4e8, 7.5e9, 2.4e10", "HSE06": "1.1e6, 1.9e7, 4.6e8, 2.7e9", "fastest_over_slowest": "1.9e2, 67, 20, 10"}}, "routes_in_r²SCAN+rVV10": {"barrier for hopping, in the easiest direction": "Routes of this height span the whole plane. On the corrected potential one of them has 1 move, of 3.2 Å, and advances by (3.2, 0.0) Å."}, "sites_and_saddles_in_r²SCAN+rVV10": {"lowest site": {"place": "the site above S", "nearest_neighbours_A": "1 S at 2.56", "height_over_the_clean_slab's_outermost_atom_A": 2.55, "most_displaced_atom_of_the_slab": "W, by 0.02 Å", "adatom's_Bader_charge_e": 0.27, "adatom's_Hirshfeld_moment_muB": 1.4, "cell's_moment_muB": 2.0, "highest_filled_and_lowest_empty_level_at_the_sampled_k_points_from_the_vacuum_eV": {"r²SCAN+rVV10": [-4.58, -3.67], "HSE06+D3(BJ)": [-4.66, -3.43]}, "atoms_around_the_adatom_A": "Sn 0.00 0.00 0.00; S 0.02 0.03 -2.56; S -1.56 -2.71 -2.54; S -3.15 0.03 -2.54; S 1.61 -2.71 -2.54; S -1.56 2.77 -2.54; S 3.19 0.03 -2.54; S 1.60 2.77 -2.54"}, "saddle of the hop": {"energy_over_the_lowest_site_eV": 0.368, "place": "0.8 Å from a hexagon's centre", "nearest_neighbours_A": "2 S at 2.98, 1 S at 3.62, 1 S at 3.85", "height_over_the_clean_slab's_outermost_atom_A": 2.53, "most_displaced_atom_of_the_slab": "W, by 0.03 Å", "adatom's_Bader_charge_e": 0.27, "adatom's_Hirshfeld_moment_muB": 1.42, "cell's_moment_muB": 2.0, "highest_filled_and_lowest_empty_level_at_the_sampled_k_points_from_the_vacuum_eV": {"r²SCAN+rVV10": [-4.13, -3.91], "HSE06+D3(BJ)": [-4.18, -3.66]}, "adatom's_rough_share_of_the_motion_along_the_path": 0.75, "atoms_around_the_adatom_A": "Sn 0.00 0.00 0.00; S -1.56 -0.15 -2.54; S 1.56 -0.15 -2.54; S 0.00 2.59 -2.53; S 0.00 -2.89 -2.55; W 0.00 -1.07 -4.12"}}, "in_the_other_searches": {"PBEsol": {"lowest site": {"place": "the site above S", "nearest_neighbours_A": "1 S at 2.54", "size_of_the_adatom's_moment_muB": 1.34}, "saddle of the easiest hop": {"place": "0.8 Å from a hexagon's centre", "nearest_neighbours_A": "1 S at 2.73, 1 S at 2.74, 1 S at 3.48, 1 S at 3.60", "size_of_the_adatom's_moment_muB": 1.03}}}, "clean_surface": {"band_edges_on_a_Γ_centred_3x3_mesh_from_the_vacuum_eV": {"r²SCAN+rVV10": [-5.95, -3.98], "HSE06+D3(BJ)": [-6.12, -3.79]}, "the_same_at_the_k_points_of_the_adatom's_runs,_which_can_miss_the_edges": {"r²SCAN+rVV10": [-5.98, -3.7], "HSE06+D3(BJ)": [-6.19, -3.47]}}, "free_atom": {"moment_muB": {"r²SCAN+rVV10": 2.0, "rev-vdW-DF2": 2.0, "PBEsol": 2.0, "HSE06+D3(BJ)": 2.0}, "has_fractional_occupations_in": ["rev-vdW-DF2", "PBEsol"]}, "notes_on_the_results": {"doubts": ["The separate search in PBEsol gave a lower barrier for hopping in the easiest direction. Its saddle isn't quite r²SCAN+rVV10's, so the difference may be a missed path's, and not the functional's."]}, "run_times": ["r²SCAN+rVV10 scan of a sheet's lattice constant in the DFT code (3 atoms): 13 s on 8 vCPUs (AMD EPYC).", "r²SCAN+rVV10 relaxation of a clean slab (48 atoms): 66 s on 16 vCPUs (AMD EPYC).", "search for sites and paths on the learned potential PET-MAD-S v1.6.0 (49 atoms): 90 s on 8 vCPUs (AMD EPYC).", "r²SCAN+rVV10 single points that steer the search in the DFT code, 8 runs (49 atoms): 11 to 36 s each on one H100.", "search for sites and paths on the learned potential PET-OMat-S v1.0.0, corrected to the DFT points so far, 6 runs (49 atoms): 53 to 197 s each on 8 vCPUs (AMD EPYC, Intel Xeon).", "r²SCAN+rVV10 points that settle a minimum, and its search for lower states, in the DFT code (49 atoms): 30 s on one H100.", "r²SCAN+rVV10 points that settle a saddle, and its search for lower states, in the DFT code, 2 runs (49 atoms): 70 to 143 s each on one H100.", "r²SCAN+rVV10 single point of a clean slab, with the search for lower states, in the DFT code (48 atoms): 67 s on 16 vCPUs (AMD EPYC).", "r²SCAN+rVV10 states of a free atom in the DFT code (1 atoms): 148 s on 8 vCPUs (AMD EPYC).", "r²SCAN+rVV10 single point of a clean slab, for its band edges, in the DFT code (48 atoms): 16 s on 32 vCPUs (Intel Xeon).", "r²SCAN+rVV10 single points for the adatom's vibrations in the DFT code, 2 runs (49 atoms): 24 to 25 s each on one H100.", "rev-vdW-DF2 scan of a sheet's lattice constant in the DFT code (3 atoms): 23 s on 8 vCPUs (AMD EPYC).", "rev-vdW-DF2 relaxation of a clean slab, 2 runs (48 atoms): 11 to 73 s each on 16 vCPUs (AMD EPYC, Intel Xeon 6975P-C).", "rev-vdW-DF2 single point of a clean slab, with the search for lower states, in the DFT code (48 atoms): 62 s on 16 vCPUs (Intel Xeon).", "rev-vdW-DF2 states of a free atom in the DFT code (1 atoms): 54 s on 8 vCPUs (AMD EPYC).", "rev-vdW-DF2 points that settle a minimum, and its search for lower states, in the DFT code (49 atoms): 56 s on one H100.", "rev-vdW-DF2 points that settle a saddle, and its search for lower states, in the DFT code (49 atoms): 129 s on one H100.", "PBEsol scan of a sheet's lattice constant in the DFT code (3 atoms): 12 s on 8 vCPUs (AMD EPYC).", "PBEsol relaxation of a clean slab, 2 runs (48 atoms): 9 to 92 s each on 16 vCPUs (AMD EPYC, Intel Xeon).", "PBEsol single point of a clean slab, with the search for lower states, in the DFT code (48 atoms): 34 s on 16 vCPUs (AMD EPYC).", "PBEsol states of a free atom in the DFT code (1 atoms): 70 s on 8 vCPUs (AMD EPYC).", "PBEsol points that settle a minimum, and its search for lower states, in the DFT code (49 atoms): 64 s on one H100.", "PBEsol points that settle a saddle, and its search for lower states, in the DFT code, 2 runs (49 atoms): 47 to 107 s each on one H100.", "PBEsol single points that steer the search in the DFT code (49 atoms): 18 s on one H100.", "HSE06+D3(BJ) single point of a clean slab, with the search for lower states, in the DFT code (48 atoms): 701 s on 32 vCPUs (AMD EPYC 9755).", "HSE06+D3(BJ) states of a free atom in the DFT code (1 atoms): 107 s on 8 vCPUs (AMD EPYC).", "HSE06+D3(BJ) single point of a clean slab, for its band edges, in the DFT code (48 atoms): 32 s on 32 vCPUs (Intel Xeon).", "HSE06+D3(BJ) single points, with the search for lower states, in the DFT code (49 atoms): 94 s on one H100."]}